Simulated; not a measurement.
{"formula": "Na2EuInSb2", "space_group": "Pmc2_1", "property": "altermagnetism and spin splitting", "method": {"name": "r²SCAN+rVV10", "program": "The DFT code and BoltzTraP2 26.3.1", "known_error": "Its classing of a given order agreed with a second analysis for all 137 antiferromagnets in our tests, and r²SCAN overstated the largest splitting by 40% in the one metal that we set against photoemission (Yang et al., arXiv:2405.12575)."}, "notes": ["These values belong to the calculated collinear order, which may well not be the real one, and another order would have others.", "In the calculated order, spins are opposed in all of the Eu–Eu pairs at 4.42 Å and in none at 4.56 Å. The real crystal's pattern can be another.", "The remaining notes are on the crystal's structure and ground state.", "r²SCAN can make the volume of a compound of divalent Eu 5% too small."], "caution": "Some of these results are doubtful; see the notes after them.", "values": {"is_altermagnet": true, "largest_spin_moment_within_a_sphere_μB": 6.88, "wave_type": "d", "mean_splitting_in_the_top_1_eV_of_filled_states_eV": 0.003, "mean_splitting_in_the_bottom_1_eV_of_empty_states_eV": 0.02, "largest_splitting_in_those_filled_states_eV": 0.049, "largest_spin_polarisation_of_a_current_percent": null, "is_clearly_below_other_sorts_of_order": false, "best_other_order_less_best_altermagnet_meV_per_magnetic_atom": -0.9}, "structure": {"cell": {"a": 4.561, "b": 9.098, "c": 8.592}, "sites": [["Na", "2a", 0, 0.1797, 0], ["Na", "2b", 0.5, 0.0836, 0.321], ["Eu", "2a", 0, 0.4429, 0.3984], ["In", "2b", 0.5, 0.3031, 0.7374], ["Sb", "2a", 0, 0.1418, 0.6092], ["Sb", "2b", 0.5, 0.3934, 0.1236]], "relaxed_in": "r²SCAN+rVV10", "starting_structure": "a calculated one, made by putting other elements into a structure from the Materials Project or the Crystallography Open Database and relaxing it with the learned potential PET-OMat"}, "ground_state": {"method": "r²SCAN+rVV10", "program": "dft", "energy_above_hull_meV_per_atom": 58, "magnetic_order": "antiferromagnetic"}, "notes_on_the_results": {"notes": ["It is an altermagnet, of d-wave type. No translation or inversion takes one spin's atoms to the other's, but a twofold screw rotation does. So the two spins' bands are split, with a sign that changes across two surfaces through Γ. Of the orders that were searched, the best that isn't an altermagnet lies within 4 meV per Eu of it, which is too close to rank. That compares the best order of each sort on the structure and k-points of the search's rougher runs, and so leaves out what each gains by relaxing. The two oppose about the same shares of the near pairs of spins, so a list of orders by those shares may show them as one. An order that alternates from cell to cell is no altermagnet. For each of the 7 distinct ways to double the cell, the one that is most like this order was also run, with no atom moved from this order's own relaxed structure. The lowest of those, which alternates across the (010) planes, lies within 4 meV per Eu of it, which is too close to rank. The energy that is given for the best other order counts the lowest of the doubled cells too.", "The splittings leave out spin–orbit coupling, and are between each band and the same band of the other spin at its k-point. A mean splitting is over a mesh of 251 k-points that is skewed to keep off the planes where symmetry allows no splitting. The largest splitting found in the top 1 eV of the filled states is 0.049 eV, between −0.57 and −0.52 eV from the Fermi level, at a point near k = (0, 0.2, 0.17). Bands are paired in order of energy, which understates a splitting where they cross. By BoltzTraP2, at 300 K and with one relaxation time for both spins, a current is polarised by 3% at most, which is less than the k-mesh resolves. Here k is in the reciprocal axes of the conventional cell.", "The remaining notes are on the crystal's structure and ground state.", "r²SCAN puts europium's filled 4f states too high, which often closes a gap. In that functional the crystal's electrons nearly fill whole bands, so the real one may well be a semiconductor.", "r²SCAN+rVV10 can choose the wrong magnetic order in a metal."]}, "run_times": {"this_property": ["r²SCAN+rVV10 single point with band energies (12 atoms, 270 k-points, bands at 125 k-points, spin-polarised): 47 s on 16 vCPUs (AMD EPYC).", "BoltzTraP2, band interpolation and Boltzmann transport for one spin (12 atoms, 10 bands, 171 irreducible k-points): 3 s on 16 vCPUs (AMD EPYC).", "r²SCAN+rVV10 single point, 8 runs (spin-polarised): from 36 s (12 atoms, 128 k-points) to 64 s (24 atoms, 64 k-points) on 16 vCPUs (Intel Xeon), summing to 7.0 min.", "Together these used 2.1 vCPU-hours."]}}